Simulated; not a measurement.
{"material": "amorphous BaHfO₃ on monolayer WS₂", "family": "amorphous insulators on monolayer channels", "design": {"channel": "WS2", "host": "Hf", "guest": "Ba", "share": 0.5, "nitrogen": 0}, "what": "one cell of amorphous BaHfO₃", "formula": "Ba19Hf19O57", "method": "Quenched from the melt with the learned potential PET-MAD, which also gave the vibrations, and relaxed with its cell in r²SCAN (our DFT code). The gap with vibrations is from one snapshot, so its difference from the gap at rest is noisy. A gap is at Γ. It passes over one filled level for every 20 anions, and up to as many empty ones that are spread over fewer than ten atoms. The optical permittivity is from r²SCAN in VASP.", "check_against_measurements": {"summary": "This method failed its check, against 20 barriers for holes by photoemission on MoS₂ and WS₂ of one or more layers. A change of insulator was 1.31 eV off (root mean square), where 0.5 was allowed and predicting no change gives 1.28. The values were 1.0 eV off, and the worst, one each of TiO₂ and ZnO, 2.5 eV. Three changes of channel on silica were 0.95 eV off, against 0.57. Six conduction edges by internal photoemission were from 0.4 eV too low to 1.4 eV too high. These figures are from before hydrogen was tethered to the anions in the melt. The channel's gap, which the barrier for electrons subtracts, is unchecked, as are the density, the permittivity and the bonds.", "properties": {}}, "caveats": ["By our own rule, a cell is partly crystallised if its cations' strongest Bragg peak is over half a perfect crystal's. Glassy ones have 0.15 to 0.4 of it, and some lie between.", "The hybrid's gaps of these glasses can miss those of real films by about 2 eV either way. Silica's is 9.9 eV against a measured 8.9 (Afanas'ev and Stesmans, 2000)."], "quench_ps": 13.8, "partly_crystallised": false, "density_g_cm3": 6.681, "optical_permittivity_zz": 3.476, "gap_ev": {"r2scan": 3.798, "hse06": 4.742, "dielectric_dependent_pbe0": 5.807, "dielectric_dependent_pbe0_with_vibrations": 5.569}, "cations": {"Ba": {"anions_around": 6.053, "median_bond_angstrom": 2.747}, "Hf": {"anions_around": 5.526, "median_bond_angstrom": 2.06}}, "largest_force_left_ev_angstrom": 0.022, "structure_from_learned_potential": {"lattice_angstrom": [[12.065, 0.0, 0.0], [0.0, 12.065, 0.0], [0.0, 0.0, 12.065]], "sites_fractional": [["O", 0.6618, 0.6286, 0.2304], ["Ba", 0.4851, 0.2654, 0.975], ["Hf", 0.0643, 0.7894, 0.1452], ["O", 0.633, 0.8885, 0.2979], ["Hf", 0.3348, 0.0435, 0.8537], ["Hf", 0.3188, 0.0034, 0.5951], ["O", 0.7453, 0.1157, 0.8857], ["O", 0.8869, 0.8255, 0.2211], ["Ba", 0.7121, 0.555, 0.4374], ["O", 0.0611, 0.9419, 0.0823], ["Ba", 0.2022, 0.7909, 0.8316], ["Hf", 0.0291, 0.9776, 0.5653], ["Hf", 0.9282, 0.7465, 0.3968], ["O", 0.5074, 0.5031, 0.4399], ["O", 0.8789, 0.6088, 0.2966], ["Ba", 0.7396, 0.4249, 0.8692], ["O", 0.7975, 0.5886, 0.011], ["Ba", 0.5711, 0.2745, 0.5422], ["Hf", 0.2481, 0.3013, 0.2173], ["O", 0.158, 0.3241, 0.6342], ["O", 0.4502, 0.6765, 0.0903], ["O", 0.2371, 0.5887, 0.4707], ["O", 0.1777, 0.4042, 0.1153], ["O", 0.1555, 0.0364, 0.8871], ["Ba", 0.2532, 0.7945, 0.414], ["O", 0.2039, 0.7326, 0.0755], ["Hf", 0.789, 0.1817, 0.0367], ["Hf", 0.7132, 0.1883, 0.287], ["Ba", 0.4495, 0.0415, 0.2787], ["O", 0.5236, 0.4846, 0.9208], ["O", 0.9648, 0.7741, 0.8619], ["Hf", 0.81, 0.6809, 0.1547], ["O", 0.2866, 0.3683, 0.8512], ["Ba", 0.8306, 0.7392, 0.6843], ["Ba", 0.1158, 0.2794, 0.944], ["O", 0.7028, 0.3521, 0.3282], ["Ba", 0.5903, 0.7134, 0.9352], ["O", 0.8911, 0.5525, 0.7875], ["O", 0.4281, 0.9199, 0.5133], ["Ba", 0.9438, 0.9829, 0.8864], ["O", 0.2627, 0.9409, 0.1916], ["O", 0.3169, 0.1404, 0.705], ["O", 0.3126, 0.1426, 0.9861], ["O", 0.4972, 0.0778, 0.8621], ["Hf", 0.7549, 0.95, 0.1874], ["Hf", 0.3526, 0.4709, 0.4709], ["O", 0.2649, 0.0918, 0.4634], ["O", 0.3564, 0.9183, 0.7401], ["O", 0.8491, 0.024, 0.0744], ["O", 0.5997, 0.1371, 0.3943], ["O", 0.3142, 0.9136, 0.9724], ["Hf", 0.2031, 0.0308, 0.0605], ["O", 0.6852, 0.3122, 0.0617], ["Hf", 0.6373, 0.0374, 0.7907], ["Ba", 0.6953, 0.9633, 0.4918], ["O", 0.7068, 0.8031, 0.1012], ["O", 0.3117, 0.4361, 0.3098], ["O", 0.9902, 0.9035, 0.4293], ["O", 0.1598, 0.1666, 0.1475], ["O", 0.6518, 0.8737, 0.7677], ["O", 0.901, 0.2852, 0.9738], ["O", 0.9138, 0.9439, 0.6691], ["O", 0.3432, 0.4836, 0.6477], ["Ba", 0.0064, 0.085, 0.2783], ["Hf", 0.9615, 0.6248, 0.9165], ["O", 0.8015, 0.0446, 0.3237], ["Ba", 0.4949, 0.7739, 0.6557], ["Ba", 0.1073, 0.5333, 0.6578], ["Ba", 0.2937, 0.5437, 0.9923], ["O", 0.782, 0.758, 0.4734], ["Ba", 0.1085, 0.5292, 0.3133], ["O", 0.6395, 0.1034, 0.6473], ["O", 0.4026, 0.2635, 0.1834], ["O", 0.5022, 0.8878, 0.1075], ["Hf", 0.1779, 0.2286, 0.4971], ["O", 0.0873, 0.7408, 0.2977], ["O", 0.1375, 0.2923, 0.3535], ["Hf", 0.3509, 0.8184, 0.1115], ["O", 0.3931, 0.6563, 0.8076], ["O", 0.8583, 0.2196, 0.1976], ["O", 0.4873, 0.3392, 0.7316], ["Hf", 0.3211, 0.3184, 0.7015], ["O", 0.1778, 0.9129, 0.6025], ["O", 0.6598, 0.0986, 0.1574], ["Ba", 0.8549, 0.4137, 0.1648], ["O", 0.408, 0.7816, 0.2776], ["O", 0.3424, 0.305, 0.5151], ["Ba", 0.5218, 0.4449, 0.2219], ["O", 0.114, 0.5852, 0.8748], ["O", 0.6066, 0.5822, 0.7062], ["Hf", 0.4736, 0.5125, 0.7672], ["O", 0.9897, 0.6542, 0.5153], ["O", 0.0406, 0.1332, 0.5193], ["Hf", 0.5603, 0.7685, 0.213], ["O", 0.9777, 0.6608, 0.0898]]}, "structure_after_r2scan": {"lattice_angstrom": [[11.89, 0.133, 0.518], [0.133, 11.993, 0.016], [0.518, 0.016, 12.071]], "sites_fractional": [["O", 0.6656, 0.63, 0.2326], ["Ba", 0.5017, 0.2545, 0.9497], ["Hf", 0.0697, 0.8081, 0.1558], ["O", 0.6176, 0.8963, 0.2715], ["Hf", 0.3576, 0.0264, 0.867], ["Hf", 0.2946, 0.0075, 0.6174], ["O", 0.7162, 0.1664, 0.8741], ["O", 0.8821, 0.833, 0.2324], ["Ba", 0.7133, 0.5513, 0.439], ["O", 0.0569, 0.9632, 0.1025], ["Ba", 0.2283, 0.7521, 0.8403], ["Hf", 0.9885, 0.0041, 0.5992], ["Hf", 0.9118, 0.7617, 0.3992], ["O", 0.5088, 0.4924, 0.4349], ["O", 0.8901, 0.6152, 0.2894], ["Ba", 0.7558, 0.4106, 0.8587], ["O", 0.8337, 0.5642, 0.03], ["Ba", 0.5926, 0.2746, 0.5237], ["Hf", 0.2358, 0.319, 0.2245], ["O", 0.1506, 0.3178, 0.6712], ["O", 0.4522, 0.6511, 0.0966], ["O", 0.2393, 0.6019, 0.4872], ["O", 0.1334, 0.4115, 0.1481], ["O", 0.181, 0.0769, 0.9201], ["Ba", 0.2467, 0.816, 0.4172], ["O", 0.2004, 0.7106, 0.0855], ["Hf", 0.7866, 0.1733, 0.0211], ["Hf", 0.7081, 0.2027, 0.2586], ["Ba", 0.4554, 0.0466, 0.2273], ["O", 0.5465, 0.48, 0.8975], ["O", 0.0044, 0.7489, 0.8167], ["Hf", 0.8217, 0.6802, 0.1538], ["O", 0.3049, 0.3451, 0.8622], ["Ba", 0.8326, 0.7371, 0.6803], ["Ba", 0.1024, 0.285, 0.8983], ["O", 0.7386, 0.3399, 0.3442], ["Ba", 0.5909, 0.7194, 0.9249], ["O", 0.8911, 0.5544, 0.788], ["O", 0.406, 0.9223, 0.5228], ["Ba", 0.9962, 0.9503, 0.8941], ["O", 0.2412, 0.9114, 0.1983], ["O", 0.3294, 0.1352, 0.7187], ["O", 0.37, 0.0914, 0.0259], ["O", 0.5194, 0.0542, 0.8344], ["Hf", 0.7581, 0.9504, 0.1697], ["Hf", 0.3507, 0.4734, 0.4765], ["O", 0.2353, 0.0924, 0.4879], ["O", 0.3418, 0.9087, 0.7484], ["O", 0.8369, 0.0095, 0.0243], ["O", 0.5699, 0.1615, 0.3544], ["O", 0.3017, 0.8921, 0.9754], ["Hf", 0.2139, 0.0361, 0.0798], ["O", 0.6802, 0.2965, 0.1088], ["Hf", 0.6825, 0.037, 0.768], ["Ba", 0.6581, 0.9658, 0.4633], ["O", 0.7177, 0.7969, 0.0915], ["O", 0.3074, 0.4373, 0.3218], ["O", 0.9525, 0.9128, 0.4735], ["O", 0.1888, 0.1599, 0.1896], ["O", 0.6606, 0.8682, 0.7544], ["O", 0.8947, 0.2895, 0.9603], ["O", 0.8706, 0.9918, 0.722], ["O", 0.3445, 0.4837, 0.657], ["Ba", 0.9967, 0.098, 0.3075], ["Hf", 0.9675, 0.6189, 0.9134], ["O", 0.7847, 0.0483, 0.3066], ["Ba", 0.5084, 0.7824, 0.6448], ["Ba", 0.0969, 0.5389, 0.661], ["Ba", 0.2983, 0.5097, 0.0064], ["O", 0.7553, 0.7649, 0.4729], ["Ba", 0.1013, 0.5459, 0.3398], ["O", 0.6669, 0.1004, 0.6255], ["O", 0.3738, 0.3335, 0.124], ["O", 0.4989, 0.8616, 0.0797], ["Hf", 0.1612, 0.2381, 0.5186], ["O", 0.0774, 0.7617, 0.3119], ["O", 0.1232, 0.308, 0.3796], ["Hf", 0.3446, 0.7941, 0.1136], ["O", 0.4188, 0.6561, 0.8037], ["O", 0.8713, 0.1955, 0.1708], ["O", 0.4992, 0.3361, 0.7139], ["Hf", 0.3315, 0.3138, 0.7036], ["O", 0.1337, 0.9458, 0.6485], ["O", 0.6587, 0.0863, 0.1342], ["Ba", 0.9017, 0.3964, 0.1608], ["O", 0.4053, 0.7782, 0.2744], ["O", 0.328, 0.3077, 0.5221], ["Ba", 0.5254, 0.4537, 0.2101], ["O", 0.1098, 0.5384, 0.8888], ["O", 0.6233, 0.5746, 0.6678], ["Hf", 0.4929, 0.5092, 0.7497], ["O", 0.9665, 0.6526, 0.5081], ["O", 0.0097, 0.1551, 0.5431], ["Hf", 0.5618, 0.7625, 0.2006], ["O", 0.973, 0.7261, 0.0542]]}, "run_times": ["r²SCAN and HSE06 on the channel in our DFT code, 2 runs (3 to 12 atoms): 22 to 28 s each on 16 vCPUs (AMD EPYC, Intel Xeon).", "melt, quench and vibrations of the glass with PET-MAD, 6 runs (95 atoms): 847 to 1,868 s each on 4 vCPUs (AMD EPYC, Intel Xeon).", "r²SCAN relaxation of the glass in our DFT code, 6 runs (95 atoms): 130 to 1,600 s each on 16 vCPUs (AMD EPYC, Intel Xeon).", "levels of the glass in our DFT code, once with HSE06 and twice with dielectric-dependent PBE0, 6 runs (95 atoms): 449 to 1,434 s each on 16 vCPUs (AMD EPYC, Intel Xeon).", "melt and quench of the film with PET-MAD, 16 runs (117 atoms): 1,477 to 2,010 s each on 4 vCPUs (AMD EPYC).", "relaxation of the sheet on the film with PET-MAD and D3, 16 runs (153 atoms): 359 to 568 s each on 4 vCPUs (AMD EPYC).", "r²SCAN+rVV10 relaxation of the stack in our DFT code, 16 runs (153 atoms): 69 to 397 s each on 16 vCPUs (AMD EPYC, Intel Xeon)."]}